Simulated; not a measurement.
{"formula": "TmMnO3", "space_group": "Pnma", "property": "relaxed structure and formation energy", "method": {"name": "r²SCAN+U (U = 1.7 eV on Mn)", "program": "our DFT code", "known_error": "On oxides and halides with a U in our tests, it missed measured formation enthalpies by 0.03 eV per atom and volumes by 1% on average. Its competing phases and elements may have used one too. Put on one zero, their energies agreed within 0.13 meV per atom in nine of ten, but about one magnetic run in fifty ended in another state."}, "notes": ["A learned potential took the relaxation's first steps, and DFT finished it. No distortion of lower symmetry was looked for, except any that an order of spins or orbitals brings, so the crystal may be unstable against one.", "The hull is built from a list of measured and predicted phases of these elements, in the same method. Most of those were relaxed by a learned potential and then loosely by DFT, which in a few left the potential's cell as it was.", "The energies of the metals with a U, and of O₂, F₂ and Cl₂, each have a shift that is fitted to measured formation enthalpies.", "A label such as O1 counts that element's sites, in the structure's order.", "The formation energy is relative to hcp Tm (taken without spin, though weak 5d moments would lower that metal by about 25 meV per atom in r²SCAN with 4f frozen), Mn's fitted energy and O₂'s fitted energy.", "A real form can lie above another if it is made at high pressure or temperature. DFT can also misrank two forms, as r²SCAN puts rutile above anatase, and hcp Co above bcc.", "Tm is calculated as trivalent, with its 4f electrons held in the core, so their moment and levels are left out. Its PAW file is pslibrary's, regenerated with an added f projector that was set by agreement with VASP.", "Holding 4f in the core leaves false steps in formation energy from one lanthanide to the next. In our tests against measurement, and relative to La₂O₃, the sesquioxides in plain r²SCAN are bound too weakly by 0.4 eV for each Pr, 0.25 for Nd and 0.1 for Sm, and too strongly by up to 0.1 for Tb to Er and 0.2 for Tm. Gd's and Lu's, with 4f in the valence, are 0.15 and 0.2 too weak on that scale. The steps are smaller in alloys. The energy above the hull mostly cancels these steps. A frozen 4f shell overstates the lanthanides' contraction. In our r²SCAN tests against measured cells, insulators' volumes were typically 2% too large with Pr or Nd and 1 to 2% too small with Dy to Tm, against 0.5% too large with Y, La or Lu. Tm's empty 4f level may really lie below the conduction band, and narrow the gap.", "In our tests on oxides, the gap in r²SCAN with a U missed measured ones by 0.5 eV on average, and was about as often too wide as too narrow.", "r²SCAN+U can choose the wrong magnetic order, or give one to a crystal that really has none."], "caution": "Some of these results are doubtful; see the notes after them.", "values": {"formation_energy_eV_per_atom": -3.096, "energy_above_hull_meV_per_atom": 30, "band_gap_eV": 0.55, "gap_is_direct": false, "least_direct_gap_eV": 0.56, "density_g_per_cm3": 8.2, "volume_Å3_per_atom": 11.01, "magnetic_order_without_4f_moments": "ferromagnetic", "kind_of_order_is_decided_in_this_method": true, "net_moment_without_4f_moments_μB_per_formula_unit": 4.0, "dimensions_of_bonding": 3, "is_polar": false, "nearest_neighbours_Å": {"Mn–O": 1.91, "Tm–O": 2.19}, "neighbours": {"Tm": "8 O at 2.19 to 2.57 Å [1 more O at 3.24 Å]", "Mn": "6 O (2 at 1.91, 2 at 1.96 and 2 at 2.20 Å) [MnO₆ octahedron, uneven bonds, angles 85 to 95°]", "O1": "2 Mn at 1.96 Å (138° apart) and 2 Tm at 2.19 and 2.26 Å", "O2": "2 Mn at 1.91 and 2.20 Å and 3 Tm (1 at 2.24, 1 at 2.47 and 1 at 2.57 Å)"}, "shortest_distances_of_other_pairs_Å": {"Tm–Mn": 3.02, "Mn–Mn": 3.66, "Tm–Tm": 3.76}, "lowest_mixture_of_other_formulas": [{"formula": "Tm2O3", "space_group": "Ia-3", "share_of_atoms": 0.4, "formation_energy_eV_per_atom": -4.104, "structure_is_from": "the Materials Project"}, {"formula": "TmMn2O5", "space_group": "Pbam", "share_of_atoms": 0.32, "formation_energy_eV_per_atom": -2.705, "structure_is_from": "the Materials Project"}, {"formula": "Mn3O4", "space_group": "I4_1/amd", "share_of_atoms": 0.28, "formation_energy_eV_per_atom": -2.061}], "energy_above_that_mixture_meV_per_atom": -11}, "structure": {"cell": {"a": 5.778, "b": 7.32, "c": 5.205}, "sites": [["Tm", "4c", 0.0856, 0.25, 0.4806], ["Mn", "4a", 0, 0, 0], ["O", "4c", 0.4546, 0.25, 0.6239], ["O", "8d", 0.1713, 0.5581, 0.6978]], "relaxed_in": "r²SCAN+U (U = 1.7 eV on Mn)", "before_relaxation": {"source": "a calculated one from the Materials Project", "space_group": "Pnma", "cell": {"a": 5.812, "b": 7.454, "c": 5.271}, "sites": [["Tm", "4c", 0.0837, 0.25, 0.4799], ["Mn", "4a", 0, 0, 0], ["O", "4c", 0.4532, 0.25, 0.6263], ["O", "8d", 0.173, 0.56, 0.6976]]}}, "measured": ["The measured magnetic order of its Mn atoms is antiferromagnetic, in an E-type pattern of the Mn moments, at 2 K, by neutron diffraction, on a powder (Pomjakushin et al., arXiv:0901.0787, 2009).", "The measured ordered moment of its Mn atoms is 3.75 μB, at 2 K, by neutron diffraction, on a powder (Pomjakushin et al., arXiv:0901.0787, 2009).", "The measured Néel temperature of its Mn atoms is 42 K, by neutron diffraction, on a powder (Pomjakushin et al., arXiv:0901.0787, 2009).", "A real order can be non-collinear, or repeat over a longer distance than any of the few arrangements that are calculated.", "An ordered moment that is measured by neutrons includes the orbital part, and in an antiferromagnet is lowered by zero-point fluctuations of the spins, while a calculated one is the spin within a sphere."], "notes_on_the_results": {"notes": ["Through its 8 O, Tm shares faces with 2 Mn, edges with 4 Tm and 4 Mn, and corners with 6 Tm and 2 Mn. Through its 6 O, Mn shares faces with 2 Tm, edges with 4 Tm, and corners with 2 Tm and 6 Mn (Mn–O–Mn 138 to 142°).", "The crystal lies 30 meV per atom above another structure of this formula, one from the Materials Project in space group P6_3cm. That structure has a formation energy of −3.126 eV per atom and 12.0 Å³ per atom, and is listed with 30 atoms in its primitive cell. On its own mesh of k-points, that structure's gap is 1.4 eV in r²SCAN+U (a full calculation may find another magnetic order, and a gap that differs by about 1 eV). The Materials Project or the COD lists a sample in that space group.", "The relaxed crystal is itself among the listed phases, one from the Materials Project, and the Materials Project or the COD lists a sample in its space group.", "The gap depends on the magnetic order: on the k-points of the final runs in r²SCAN+U, an order with opposed spins at +3.8 meV per Mn has a gap about 0.8 eV wider than the given order's.", "Occupations of the d shells' natural orbitals, out of 1 for each spin, with U = 1.7 eV on Mn: Mn, majority 1.00 × 2, 0.99, 0.96, 0.50 and minority 0.25, 0.14, 0.09, 0.08, 0.06.", "The electrons with a U may settle in several states, and this is the lowest that a search found in this cell.", "The band gap is indirect, from a point near k = (0, 0, 0.17) to a point near k = (0.01, 0, 0.27). At their nearest, the two edges' k-points lie 0.13 Å⁻¹ apart. Both edges of the gap belong to the majority spin. The least direct gap within one spin lies at a point near k = (0.02, 0, 0.24). Here k is in the reciprocal axes of the conventional cell."]}, "run_times": {"relaxation_and_ground_state": ["The learned potential PET-OMat, first guess at the structure, which DFT may not use (20 atoms): 8 s on 4 vCPUs (AMD EPYC).", "Our DFT code, r²SCAN+U single point, 10 runs (20 atoms, spin-polarised): from 15 s (24 k-points, light settings) to 2.5 min (192 k-points) on 4 vCPUs, summing to 5.8 min.", "Our DFT code, r²SCAN+U single point, 20 runs (spin-polarised): from 11 s (20 atoms, 96 k-points, light settings) to 58 s (20 atoms, 192 k-points) on 16 vCPUs (AMD EPYC), summing to 11 min.", "Our DFT code, r²SCAN+U single point, 2 runs (40 atoms, 96 k-points, spin-polarised): 5 s each on one H100 GPU.", "Our DFT code, r²SCAN+U search for the lowest filling of the orbitals, 2 runs (20 atoms, 18 k-points, spin-polarised, light settings): 8 to 14 s each on 4 vCPUs.", "Our DFT code, r²SCAN+U relaxation, 2 runs (20 atoms, spin-polarised): 5 s (192 k-points, 5 steps) and 5 s (90 k-points, 7 steps) on one H100 GPU.", "Our DFT code, r²SCAN+U relaxation, 2 runs (40 atoms, spin-polarised): 26 s (24 k-points, 6 steps) and 38 s (48 k-points, 5 steps) on 16 vCPUs (AMD EPYC).", "Our DFT code, r²SCAN+U single point with band energies (20 atoms, 192 k-points, bands at 127 k-points, spin-polarised): 46 s on 16 vCPUs (Intel Xeon).", "Our DFT code, r²SCAN+U single point with band energies, 2 runs (20 atoms, 192 k-points, spin-polarised): 48 s (bands at 19 k-points) and 93 s (bands at 11 k-points) on 4 vCPUs (Intel Xeon).", "Together these used 4.0 vCPU-hours and 20 s of an H100."]}}